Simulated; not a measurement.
{"formula": "ZnCrO4", "space_group": "C2/m", "property": "orbital make-up of the electronic states", "method": {"name": "r²SCAN, with Löwdin's projections of the states", "program": "our DFT code", "known_error": "In our tests on 61 crystals, our DFT code and VASP agreed within 0.05 eV on a centre and 1 point on a share nine times in ten, but another choice of orbitals often changes a share by 10 to 60% of itself, and typically moves a centre by 0.1 eV, or by 0.3 for an early metal's d and 0.7 for a metal's p."}, "notes": ["Our DFT code projects the states on free atoms' orbitals, made orthogonal by Löwdin's method, and our own script averages over energy, so counts and shares are approximate.", "A shell's centre is the mean energy of the middle 80% of its filled states, over all its element's atoms, and its marks are the means around their 10% and 90% points. Its count includes its share of the bonds, so a formally empty shell has one too.", "What a shell has below the lowest energy that is counted, as in the 2s bands of N, O and F, is left out, so its count can be short.", "In our tests against measurement (in arXiv:1505.05245 and arXiv:2007.11150), r²SCAN put the d states of Zn and Cd 1.6 to 3.2 eV too high.", "Energies are from the valence-band top, and states are counted down to −12 eV, or −17 for Zn 3d. A shell may have gaps between its marks, so its centre is a mean and needn't be a level. Weight in a distant band can pull a mark far out, and the centre too.", "The shares of the highest filled and the lowest empty state are means over any states that are degenerate with them. Those within 0.3 eV can differ, since a flatter band nearby can outweigh that state.", "The rest of the states lies in shells that aren't named, such as most elements' outer s, or in no orbital, as between the atoms. Most metals' empty p shells aren't projected on, so their neighbours' counts and shares take in part of that weight.", "The remaining notes are on the crystal's structure and ground state.", "The gap in r²SCAN is typically 20 to 30% too narrow, by our tests."], "values": {"filled_shells": {"Zn 3d": {"electrons_per_atom": 9.9, "centre_eV": -4.25, "lower_mark_eV": -5.4, "upper_mark_eV": -2.1}, "Cr 3d": {"electrons_per_atom": 3.9, "centre_eV": -3.85, "lower_mark_eV": -5.5, "upper_mark_eV": -2.2}, "O 2p": {"electrons_per_atom": 4.8, "centre_eV": -2.55, "lower_mark_eV": -5.3, "upper_mark_eV": -0.4}}, "shares_within_0.3_eV_of_the_valence_band_top_percent": {"O 2p": 92, "Zn 3d": 6, "Cr 3d": 1, "the rest": 1}, "shares_within_0.3_eV_of_the_conduction_band_bottom_percent": {"Cr 3d": 55, "O 2p": 36, "the rest": 9}, "shares_of_the_highest_filled_state_percent": {"O 2p": 91, "Zn 3d": 8, "Cr 3d": 1, "the rest": 1}, "shares_of_the_lowest_empty_state_percent": {"Cr 3d": 57, "O 2p": 33, "the rest": 10}}, "structure": {"cell": {"a": 9.915, "b": 9.106, "c": 6.72, "beta": 104.2}, "sites": [["Zn", "4g", 0, 0.1817, 0], ["Zn", "4i", 0.2049, 0, 0.3635], ["Cr", "4h", 0, 0.2553, 0.5], ["Cr", "4i", 0.2757, 0, 0.9103], ["O", "4i", 0.1431, 0, 0.0374], ["O", "4i", 0.2128, 0, 0.6644], ["O", "8j", 0.044, 0.1553, 0.3153], ["O", "8j", 0.1336, 0.3533, 0.6056], ["O", "8j", 0.1358, 0.3518, 0.0223]], "relaxed_in": "r²SCAN", "starting_structure": "a calculated one from the Alexandria database"}, "ground_state": {"method": "r²SCAN", "program": "our DFT code", "energy_above_hull_meV_per_atom": 20, "magnetic_order": "none"}, "notes_on_the_results": {"notes": ["The remaining notes are on the crystal's structure and ground state.", "The crystal lies 20 meV per atom above another structure of this formula, one from the Materials Project in space group Cmcm."]}, "run_times": {"this_property": ["Our DFT code, r²SCAN single point with density of states (24 atoms, 4×4×4 k-mesh, 9×9×9 k-mesh for the density of states): 43 s on 16 vCPUs (AMD EPYC)."]}}